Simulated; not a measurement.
{"formula": "AuSn", "space_group": "Fddd", "property": "plasma frequency and Fermi velocity", "method": {"name": "r²SCAN", "program": "The DFT code and BoltzTraP2 26.3.1", "known_error": "In our tests on 28 metals, its plasma frequencies missed the measured ones by 13% in the median and were mostly too high, most of all in the magnets Fe and FeSn, at 1.7 and 2.6 times the measured."}, "notes": ["BoltzTraP2 interpolated the bands from 3984 irreducible k-points. The sums over the Fermi surface are at 300 K, without spin–orbit coupling. The plasma frequency is Drude's, unscreened. All electrons are taken to have one mean free path λ, which isn't calculated. Correlations that make electrons heavier are left out."], "structure": {"origin_choice": 2, "cell": {"a": 7.24, "b": 8.652, "c": 11.459}, "sites": [["Au", "16e", 0.3297, 0.125, 0.125], ["Sn", "16f", 0.125, 0.4118, 0.125]], "relaxed_in": "r²SCAN", "starting_structure": "a calculated one from the Alexandria database"}, "values": {"plasma_frequency_eV": 8.06, "rms_fermi_velocity_1e5_m_per_s": 11.1, "resistivity_times_mean_free_path_1e-16_ohm_m2": 9.01, "lowest_plasma_frequency_eV": 7.63, "highest_plasma_frequency_eV": 8.35, "resistivity_times_mean_free_path_along_best_axis_1e-16_ohm_m2": 8.57, "resistivity_times_mean_free_path_along_worst_axis_1e-16_ohm_m2": 9.6}, "ground_state": {"method": "r²SCAN", "program": "dft", "energy_above_hull_meV_per_atom": 41, "magnetic_order": "none"}, "notes_on_the_results": {"notes": ["The plasma frequency is 8.35 eV along b, 8.19 along c and 7.63 along a, with a root mean square of 8.06. On their own k-mesh, these sums have 0.46 states per eV and atom at the Fermi level.", "The resistivity times λ is 8.57 × 10⁻¹⁶ Ω m² along b, 8.94 along c and 9.60 along a, with a harmonic mean of 9.01.", "The remaining notes are on the crystal's structure and ground state.", "The crystal lies 41 meV per atom above another structure of this formula, a measured one (COD 1510301) in space group P6_3/mmc."]}, "run_times": {"this_property": ["r²SCAN single point with band energies (8 atoms, 245 k-points, bands at 79 k-points): 19 s on 4 vCPUs (AMD EPYC).", "r²SCAN single point with band energies, 10 runs (8 atoms, 245 k-points): from 13 s (bands at 320 k-points) to 42 s (bands at 1,328 k-points) on 16 vCPUs (AMD EPYC), summing to 4.1 min.", "BoltzTraP2, band interpolation and Boltzmann transport, 4 runs (8 atoms): from 11 s (6 bands, 498 irreducible k-points) to 23 s (6 bands, 1,344 irreducible k-points) on 4 vCPUs (AMD EPYC), summing to 60 s.", "BoltzTraP2, band interpolation and Boltzmann transport (8 atoms, 6 bands, 3,984 irreducible k-points): 75 s on 32 vCPUs (AMD EPYC).", "Together these used 1.8 vCPU-hours."]}}